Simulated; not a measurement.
{"formula": "Cu3ZrSe4", "space_group": "Amm2", "property": "optical response and colour of a metal", "method": {"name": "r²SCAN", "program": "dft", "known_error": "In our tests on 21 metals, its reflectance near 633 nm missed the measured one by 4 percentage points in the median, but by 19 to 28 in copper, TiN and AuAl₂, and in an earlier test by 38 in VN."}, "notes": ["The spectrum is that of independent particles, without local fields or spin–orbit coupling. The free electrons' damping isn't calculated, but taken as 0.1 eV. The transitions between bands are smeared by 0.1 eV, and their lifetimes, which would smooth peaks and dips, are left out.", "A reflectance is a flat surface's at normal incidence, and the colour is that of its mirror reflection in daylight. They and ε are means over polarisations. The film is free-standing and has that mean ε, and the sunlight is AM1.5G. The sphere is far smaller than the wavelength, and a value for a range is a mean over photon energy. The dip is the lowest clear local minimum from 390 to 750 nm, and its place is only rough.", "r²SCAN puts the filled d bands of Cu too high, so any transitions from them begin too low, in a true metal by some tenths of an eV.", "The lowest plasmon is taken as the first energy at which ε₁ rises through zero with an ε₂ under 2, or under 5 if that zero is sharp. The strongest peak of energy loss can lie far higher. Over 8 eV ε₁ often grazes zero, so the plasmon can be many eV wide, and another zero could have counted. Its energy hasn't been tested against measurement."], "structure": {"cell": {"a": 3.927, "b": 8.828, "c": 9.599}, "sites": [["Cu", "2a", 0, 0, 0], ["Cu", "4e", 0.5, 0.2161, 0.2985], ["Zr", "2a", 0, 0, 0.6564], ["Se", "2b", 0.5, 0, 0.4603], ["Se", "2b", 0.5, 0, 0.8641], ["Se", "4d", 0, 0.2028, 0.1614]], "relaxed_in": "r²SCAN", "starting_structure": "a calculated one from the Alexandria database"}, "values": {"unscreened_plasma_energy_of_free_electrons_eV": 2.68, "least_unscreened_plasma_energy_over_polarisations_eV": 2.53, "polarisation_of_plasmon_and_onset": "along a", "lowest_plasmon_eV": 18.09, "interband_onset_eV": null, "reflectance_percent": {"450 nm": 32, "550 nm": 40, "633 nm": 39, "650 nm": 38}, "permittivity_at_633_nm": {"ε1": 8.6, "ε2": 12}, "dip_in_reflectance": {"wavelength_nm": 390, "reflectance_percent": 25}, "interband_ε2": {"0.5 eV": 18, "0.75 eV": 6.0, "1 eV": 4.4, "1.25 eV": 3.5, "1.5 eV": 3.3, "2 eV": 12, "3 eV": 5.4, "5 eV": 6.2}, "colour_CIELAB": {"L*": 69, "a*": -3, "b*": 10, "C*": 10}, "sunlight_absorbed_by_an_opaque_piece_percent": 64, "daylight_through_a_10_nm_film_percent": 37, "width_of_hyperbolic_range_eV": 0.0, "absorption_of_a_small_sphere_in_water_um2_per_um3": {"400 to 700 nm": 17, "700 to 1350 nm": 7.6}, "mean_interband_ε2_from_800_to_2500_nm": 6.0}, "ground_state": {"method": "r²SCAN", "program": "dft", "energy_above_hull_meV_per_atom": 80, "magnetic_order": "none"}, "notes_on_the_results": {"notes": ["The free electrons' plasma energy is 2.68 eV (2.9 along a, 2.6 along b and 2.5 along c). The plasmon is given for light polarised along a, where the crystal conducts best. That polarisation's ε₁ first rises through zero at 1.00 eV, but with an ε₂ of 3.9 that is too damped to count as a plasmon. With such a loss a zero counts only if its width is under a fifth of its energy, and this one's width is 0.25 eV, which depends on the assumed damping. The lowest zero that is sharp, or has little loss, is the plasmon at 18.09 eV.", "Up to 8 eV, the mean ε₂ of the transitions between bands has local peaks of 12 at 2.1 eV, 7.8 at 4.4 eV and 7.2 at 5.8 eV. For light polarised along a, the ε₂ of the transitions between bands is already over 1 at 0.3 eV, the lowest energy that is looked at, so no onset is given. A clear window, in which it stays under 1 just above the plasmon, is looked for only where the plasmon lies under 5 eV.", "At 633 nm, depending on the polarisation, it reflects 38% along a, 44% along b and 34% along c, a contrast of 10 points.", "Between 0.5 and 5 eV, a small sphere of it in water absorbs with its most prominent peak at 0.93 eV, where its cross-section for each volume is 18 μm² per μm³ and ε is −3.0 + 3.4i for the polarisation that absorbs most. By 5 eV that cross-section has risen further, to 46. The sphere's plasmon needs ε₁ near −3.5 and a small ε₂.", "From 2.53 eV to 2.86 eV, ε₁ is negative for one polarisation and positive for another, and that is the widest of several such stretches. But to count as hyperbolic it has to be larger in size than ε₂ in both, and no such range is 0.05 eV wide. Within that stretch it comes nearest at 2.76 eV, where ε is 4.4 + 6.4i along a, −0.86 + 7.6i along b and 2.9 + 5.6i along c."]}, "run_times": {"this_property": ["r²SCAN single point with independent-particle optics (8 atoms, 350 k-points, 175-point k-mesh for the optics, 120 bands, k·p interpolation between the k-points): 2.2 min on 4 vCPUs (Intel Xeon)."]}}